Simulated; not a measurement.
{"subject": "A step of wet etching: the Si–C bond of SiF₃–CH₂CH₂SiH₃, attacked in water by F⁻, with 3 further water molecules", "context": "The cluster is a free molecule that stands for one site of SiC or SiCO, with no lattice to hold it. The etchant is met in ammonium fluoride and buffered HF. Clusters and etchants are crossed systematically, so this needn't be a workable etch, and one step's rate isn't a film's etch rate.", "cluster_smiles": "F[Si:1](F)(F)[CH2:2]C[SiH3]", "etchant_smiles": "[F-:3]", "numbered_atoms": "1 is the centre, 2 leaves it, and 3 or an atom like it attacks. Protons on N, O, S and halogens are free to move, so the names are of the starting forms.", "total_charge": -1, "method": {"search": "A learned potential (OrbMol-v2), with a correction for the solvent that we fitted to DFT, searched at random for the complexes, intermediates and saddles, with protons passing directly or by way of the other molecules. It kept only paths on which the named etchant breaks the named bond, though a water may bind the centre too, and which leave the cluster's other bonds whole. So an attack by another of the molecules, on another bond or on a capping group may be faster. Most of that search ran on a quicker network that we taught to copy the potential, which then refined the lowest. All structures are closed shells, so no path by way of radicals, or of the solid's own electrons and holes, was searched.", "structures_and_vibrations": "B3LYP-D4 in PySCF, in a C-PCM continuum of water with SMD's radii (but at least 2 Å for metals), then converged the lowest candidates, followed each saddle downhill to both its ends by relaxations in short steps, and gave the vibrations, by differences of its forces. Its basis is def2-SVP on H to F, and def2-TZVP on heavier atoms without the main groups' f functions, with diffuse functions on N, chalcogens and halogens. Every structure, vibration and energy here is from DFT or beyond. ", "energies": "Final energies are single points by PySCF, in the def2-TZVPD basis with density fitting, in SMD's continuum of water at 25 °C, with SMD18's radii for Br and I and at least 2 Å for each metal. Elements past Kr have def2's scalar-relativistic core potentials, and there is no other relativity, no spin–orbit coupling and no counterpoise correction. The second continuum is C-PCM, with 1.2 times the van der Waals radii (1.32 Å for H, and at least 2.4 Å for metals) and no surface tensions. The values in a vacuum are on the same structures. There most ions with two or more negative charges don't bind their last electrons, which only the basis holds in. CCSD(T) is a composite estimate of its basis limit in a vacuum, with ωB97M-V's solvation energy added: Hartree–Fock in quadruple zeta, MP2's correlation extrapolated from triple and quadruple zeta (both by PySCF), and Psi4's DLPNO-CCSD(T) less its local MP2 in triple zeta, with its normal cut-offs, but for a tight one on pairs and looser ones on triples. The bases are jun-cc-pV(n+d)Z for H, B to F and Al to Cl, cc-pwCVnZ for the d block, and aug-cc-pwCVnZ less its highest diffuse shell for the heavier p block, with core potentials from Cu on. The d block's outer cores and the heavier p block's d shells are correlated, and other cores are frozen. On 14 small reactions of ours, the local approximation was 0.014 eV (0.6% of their mean size) from canonical CCSD(T) on average, and at most 0.04 eV (3%), and bound every complex a little too weakly.", "charges_and_bond_orders": "Charges, Wiberg's bond orders (both in intrinsic atomic orbitals) and frontier levels are ωB97M-V's in SMD. Atoms are numbered by their lines in that point's own structure, and angles are in degrees.", "free_energies": "A free energy adds to each method's energy the zero-point and thermal terms of a rigid rotor and harmonic oscillator, with Grimme's free-rotor entropy for soft modes, at 1 mol/L. Each state is the lowest arrangement that was found for it, with no symmetry number or entropy of conformers, so values are for one bond. Changes of conformer and of hydrogen bonds, the moves of protons away from an intermediate's centre or within the reactants' and products' complexes, and a metal's uptake of water are all taken to be fast.", "barriers_and_rates": "The barrier is the largest rise in free energy along the path, from the separate reactants, their complex, or any intermediate that is reached before that rise's top. B3LYP-D4, with estimated thermal terms, judges which minima off the path are so reached. But where such a minimum seemed deep enough to raise the barrier, and its way in lay within about 30 kJ/mol of that top, ωB97M-V at 25 °C settles it for all methods. Every method's barrier is along the path that is lowest by ωB97M-V, which needn't be its own lowest. Rates are Eyring's, with no tunnelling or recrossing. The continuum is that of pure water at 25 °C at every temperature, which is a rough stand-in for a hot or concentrated bath, and its own entropy is counted in the energy. Bringing molecules together costs a gas's entropy here, so a barrier from the separate reactants probably grows too fast with temperature, by roughly 15 kJ/mol in 100 K, and these rates give no reliable activation energy."}, "known_errors": "These calculations missed their check against measurements, in every method. On 31 measured rates of molecules in water, ωB97M-V's barriers are 13 kJ/mol (17%) off on average, which is over a hundredfold in rate. It orders 49 of 53 clearly different pairs of molecules' rates rightly, but its differences are about as far off as the measured ones are large. Against 19 etch rates of Si, Ge and their compounds, each taken as one site's barrier, it's 27 kJ/mol (30%) off, and orders only 16 of 21 clear pairs rightly, so it doesn't predict selectivities. Its 22 activation energies are 30 kJ/mol (51%) too low on average. No molecule tested an oxidation, fluoride's attack on Si, or any bond of Si or Ge but Si–O, and nothing tested HfO₂, ZrO₂, a low-k film or any III–V compound but AlN. In our own tests, three new searches in place of the one, with an earlier and less thorough way of following them up, moved 102 barriers by 4 kJ/mol (6%) on average, 13 of them by over 10, and by at most 26. Converging and vibrating the structures again in a triple-zeta basis on every atom moved 21 smaller cases' barriers by 1.2 kJ/mol (1.4%) on average, and by at most 4. The forces leave out the grid's response. Adding it, on a finer grid, moved 34 structures' free energies by 0.3 kJ/mol on average (0.4% of a typical barrier), and by at most 3.", "separate_reactants": {"about": "The zero of every level is the cluster alone at 1 mol/L, and the etchant together with its waters at 1 mol/L, each in the continuum.", "cluster": {"centre": "Si2", "centre's_charge": 2.04, "centre's_neighbours": [{"atoms": "Si2–C5", "group": "CH₂(C), which leaves", "length_ang": 1.825, "bond_order": 0.82, "charge": -0.77}, {"atoms": "Si2–F1", "group": "F", "length_ang": 1.599, "bond_order": 0.66, "charge": -0.57, "hydrogen_bonds_accepted": 0, "angle_from_the_leaving_atom": 113}, {"atoms": "Si2–F3", "group": "F", "length_ang": 1.599, "bond_order": 0.66, "charge": -0.57, "hydrogen_bonds_accepted": 0, "angle_from_the_leaving_atom": 114}, {"atoms": "Si2–F4", "group": "F", "length_ang": 1.6, "bond_order": 0.66, "charge": -0.57, "hydrogen_bonds_accepted": 0, "angle_from_the_leaving_atom": 113}], "highest_filled_eV": -10.532, "lowest_empty_eV": 0.855}, "etchant_with_its_waters": {"molecules": "F⁻ + 3 H₂O", "highest_filled_eV": -11.043, "imaginary_modes_counted_as_real_per_cm": ["44i"]}}, "mechanism": "associative: the centre takes a new group, and the bond breaks afterwards", "lowest_path_found": [{"point": "the reactants' complex", "molecules": "Si₂C₂H₇F₃ + F⁻ + 3 H₂O", "free_energy_at_25_C_kJ_per_mol": {"ωB97M-V": 28.9, "PBE0-D3(BJ)": 31.0, "r²SCAN-D4": 26.4, "LC-ωPBE-D3(BJ)": 32.1, "CCSD(T)": 31.4, "ωB97M-V in C-PCM": 36.7}, "energy_without_thermal_terms_by_ωB97M-V_kJ_per_mol": -24.9, "centre": "Si2", "centre's_charge": 2.02, "centre's_neighbours": [{"atoms": "Si2–C5", "group": "CH₂(C), which leaves", "length_ang": 1.824, "bond_order": 0.81, "charge": -0.76}, {"atoms": "Si2–F1", "group": "F", "length_ang": 1.606, "bond_order": 0.65, "charge": -0.58, "hydrogen_bonds_accepted": 0, "angle_from_the_leaving_atom": 111}, {"atoms": "Si2–F3", "group": "F", "length_ang": 1.599, "bond_order": 0.66, "charge": -0.57, "hydrogen_bonds_accepted": 0, "angle_from_the_leaving_atom": 115}, {"atoms": "Si2–F4", "group": "F", "length_ang": 1.598, "bond_order": 0.66, "charge": -0.57, "hydrogen_bonds_accepted": 0, "angle_from_the_leaving_atom": 115}], "imaginary_modes_counted_as_real_per_cm": ["41i"]}, {"point": "saddle 1", "what": "Between the two ends of its descents, Si2–F8 forms and Si2–O10 forms.", "unstable_mode_per_cm": "88i", "that_mode_mostly_changes": ["Si2–F8"], "free_energy_at_25_C_kJ_per_mol": {"ωB97M-V": 87.5, "PBE0-D3(BJ)": 98.9, "r²SCAN-D4": 86.0, "LC-ωPBE-D3(BJ)": 94.8, "CCSD(T)": 97.4, "ωB97M-V in C-PCM": 94.0}, "energy_without_thermal_terms_by_ωB97M-V_kJ_per_mol": 21.2, "centre": "Si2", "centre's_charge": 1.93, "centre's_neighbours": [{"atoms": "Si2–C5", "group": "CH₂(C), which leaves", "length_ang": 1.864, "bond_order": 0.76, "charge": -0.74}, {"atoms": "Si2–F1", "group": "F", "length_ang": 1.656, "bond_order": 0.58, "charge": -0.61, "hydrogen_bonds_accepted": 0, "angle_from_the_leaving_atom": 104}, {"atoms": "Si2–F3", "group": "F", "length_ang": 1.636, "bond_order": 0.59, "charge": -0.59, "hydrogen_bonds_accepted": 0, "angle_from_the_leaving_atom": 109}, {"atoms": "Si2–F4", "group": "F", "length_ang": 1.634, "bond_order": 0.6, "charge": -0.6, "hydrogen_bonds_accepted": 0, "angle_from_the_leaving_atom": 107}, {"atoms": "Si2–F8", "group": "F", "length_ang": 2.787, "bond_order": 0.09, "charge": -0.72, "hydrogen_bonds_accepted": 2, "angle_from_the_leaving_atom": 174}, {"atoms": "Si2–O10", "group": "OH₂", "length_ang": 2.035, "bond_order": 0.31, "charge": -0.68, "hydrogen_bonds_accepted": 0, "angle_from_the_leaving_atom": 94}]}, {"point": "intermediate 1", "what": "an adduct", "molecules": "Si₂C₂H₉OF₄⁻ + 2 H₂O", "free_energy_at_25_C_kJ_per_mol": {"ωB97M-V": 15.6, "PBE0-D3(BJ)": 30.3, "r²SCAN-D4": 15.5, "LC-ωPBE-D3(BJ)": 27.1, "CCSD(T)": 25.2, "ωB97M-V in C-PCM": 9.7}, "energy_without_thermal_terms_by_ωB97M-V_kJ_per_mol": -62.2, "centre": "Si2", "centre's_charge": 1.89, "centre's_neighbours": [{"atoms": "Si2–C5", "group": "CH₂(C), which leaves", "length_ang": 1.904, "bond_order": 0.7, "charge": -0.72}, {"atoms": "Si2–F1", "group": "F", "length_ang": 1.71, "bond_order": 0.5, "charge": -0.66, "hydrogen_bonds_accepted": 0, "angle_from_the_leaving_atom": 99}, {"atoms": "Si2–F3", "group": "F", "length_ang": 1.737, "bond_order": 0.47, "charge": -0.62, "hydrogen_bonds_accepted": 1, "angle_from_the_leaving_atom": 98}, {"atoms": "Si2–F4", "group": "F", "length_ang": 1.704, "bond_order": 0.5, "charge": -0.65, "hydrogen_bonds_accepted": 0, "angle_from_the_leaving_atom": 97}, {"atoms": "Si2–F8", "group": "F", "length_ang": 1.706, "bond_order": 0.51, "charge": -0.66, "hydrogen_bonds_accepted": 0, "angle_from_the_leaving_atom": 95}, {"atoms": "Si2–O11", "group": "OH₂", "length_ang": 2.074, "bond_order": 0.31, "charge": -0.7, "hydrogen_bonds_accepted": 0, "angle_from_the_leaving_atom": 179}]}, {"point": "saddle 2", "what": "Between the two ends of its descents, Si2–C5 breaks and H19 moves from O9 to C5.", "unstable_mode_per_cm": "1506i", "that_mode_mostly_changes": ["C5–H19", "O9–H19"], "free_energy_at_25_C_kJ_per_mol": {"ωB97M-V": 119.6, "PBE0-D3(BJ)": 123.0, "r²SCAN-D4": 103.5, "LC-ωPBE-D3(BJ)": 126.9, "CCSD(T)": 131.0, "ωB97M-V in C-PCM": 113.6}, "energy_without_thermal_terms_by_ωB97M-V_kJ_per_mol": 50.1, "centre": "Si2", "centre's_charge": 1.97, "centre's_neighbours": [{"atoms": "Si2–C5", "group": "CH₂(C), which leaves", "length_ang": 2.189, "bond_order": 0.35, "charge": -0.71}, {"atoms": "Si2–F1", "group": "F", "length_ang": 1.695, "bond_order": 0.52, "charge": -0.6, "hydrogen_bonds_accepted": 1, "angle_from_the_leaving_atom": 173}, {"atoms": "Si2–F3", "group": "F", "length_ang": 1.686, "bond_order": 0.52, "charge": -0.65, "hydrogen_bonds_accepted": 0, "angle_from_the_leaving_atom": 87}, {"atoms": "Si2–F4", "group": "F", "length_ang": 1.687, "bond_order": 0.52, "charge": -0.64, "hydrogen_bonds_accepted": 0, "angle_from_the_leaving_atom": 90}, {"atoms": "Si2–F8", "group": "F", "length_ang": 1.676, "bond_order": 0.54, "charge": -0.63, "hydrogen_bonds_accepted": 0, "angle_from_the_leaving_atom": 92}, {"atoms": "Si2–O9", "group": "OH₂", "length_ang": 1.841, "bond_order": 0.43, "charge": -0.83, "hydrogen_bonds_accepted": 0, "angle_from_the_leaving_atom": 79}], "other_changing_bonds": [{"atoms": "C5–H19", "length_ang": 1.418, "bond_order": 0.35}, {"atoms": "O9–H19", "length_ang": 1.221, "bond_order": 0.4}]}, {"point": "the products' complex", "molecules": "SiHOF₄⁻ + SiC₂H₈ + 2 H₂O", "free_energy_at_25_C_kJ_per_mol": {"ωB97M-V": -109.9, "PBE0-D3(BJ)": -96.5, "r²SCAN-D4": -113.4, "LC-ωPBE-D3(BJ)": -98.8, "CCSD(T)": -108.8, "ωB97M-V in C-PCM": -114.2}, "energy_without_thermal_terms_by_ωB97M-V_kJ_per_mol": -184.3, "centre": "Si2", "centre's_charge": 2.03, "centre's_neighbours": [{"atoms": "Si2–C5", "group": "CH₃(C), which leaves", "length_ang": 4.805, "bond_order": 0, "charge": -0.47}, {"atoms": "Si2–F1", "group": "F", "length_ang": 1.641, "bond_order": 0.59, "charge": -0.61, "hydrogen_bonds_accepted": 0}, {"atoms": "Si2–F3", "group": "F", "length_ang": 1.64, "bond_order": 0.58, "charge": -0.6, "hydrogen_bonds_accepted": 0}, {"atoms": "Si2–F4", "group": "F", "length_ang": 1.688, "bond_order": 0.52, "charge": -0.65, "hydrogen_bonds_accepted": 0}, {"atoms": "Si2–F8", "group": "F", "length_ang": 1.726, "bond_order": 0.48, "charge": -0.62, "hydrogen_bonds_accepted": 1}, {"atoms": "Si2–O11", "group": "OH", "length_ang": 1.645, "bond_order": 0.75, "charge": -0.94, "hydrogen_bonds_accepted": 0}], "imaginary_modes_counted_as_real_per_cm": ["12i"]}], "barrier": {"at_25_C_kJ_per_mol": {"ωB97M-V": 123.7, "PBE0-D3(BJ)": 123.0, "r²SCAN-D4": 106.2, "LC-ωPBE-D3(BJ)": 126.9, "CCSD(T)": 131.4, "ωB97M-V in C-PCM": 117.9}, "range_over_the_methods_kJ_per_mol": 25.2, "that_range_as_percent_of_ωB97M-V's_barrier": 20, "by_ωB97M-V_it_runs": "from intermediate 3, a side well that is reached more easily than that top, to saddle 2", "its_parts_by_ωB97M-V_kJ_per_mol": {"energy_in_a_vacuum": 137.8, "the_continuum": -10.3, "zero_point_energy": -9.6, "thermal_enthalpy": -4.6, "minus_T_times_entropy": 10.3}, "the_same_rise_by_the_structures'_B3LYP-D4_kJ_per_mol": 136.4}, "rates": [{"celsius": 25, "barrier_by_ωB97M-V_kJ_per_mol": 123.7, "log10_of_the_rate_per_second_with_1_mol_per_L_of_etchant": {"ωB97M-V": -8.9, "PBE0-D3(BJ)": -8.7, "r²SCAN-D4": -5.8, "LC-ωPBE-D3(BJ)": -9.4, "CCSD(T)": -10.2, "ωB97M-V in C-PCM": -7.9}, "log10_of_the_dilute_rate_constant_from_the_separate_reactants_by_ωB97M-V_L_per_mol_s": -8.2}, {"celsius": 80, "barrier_by_ωB97M-V_kJ_per_mol": 131.9, "log10_of_the_rate_per_second_with_1_mol_per_L_of_etchant": {"ωB97M-V": -6.6, "PBE0-D3(BJ)": -7.1, "r²SCAN-D4": -4.3, "LC-ωPBE-D3(BJ)": -7.7, "CCSD(T)": -8.3, "ωB97M-V in C-PCM": -5.8}}], "other_minima": [{"point": "intermediate 3", "what": "an adduct", "molecules": "Si₂C₂H₇F₄⁻ + 3 H₂O", "free_energy_at_25_C_kJ_per_mol": {"ωB97M-V": -4.1, "PBE0-D3(BJ)": 3.0, "r²SCAN-D4": -2.8, "LC-ωPBE-D3(BJ)": 3.5, "CCSD(T)": -0.4, "ωB97M-V in C-PCM": -4.3}, "energy_without_thermal_terms_by_ωB97M-V_kJ_per_mol": -77.4, "centre": "Si2", "centre's_charge": 1.95, "centre's_neighbours": [{"atoms": "Si2–C5", "group": "CH₂(C), which leaves", "length_ang": 1.87, "bond_order": 0.75, "charge": -0.74}, {"atoms": "Si2–F1", "group": "F", "length_ang": 1.646, "bond_order": 0.6, "charge": -0.6, "hydrogen_bonds_accepted": 0, "angle_from_the_leaving_atom": 121}, {"atoms": "Si2–F3", "group": "F", "length_ang": 1.771, "bond_order": 0.44, "charge": -0.61, "hydrogen_bonds_accepted": 2, "angle_from_the_leaving_atom": 93}, {"atoms": "Si2–F4", "group": "F", "length_ang": 1.705, "bond_order": 0.52, "charge": -0.65, "hydrogen_bonds_accepted": 0, "angle_from_the_leaving_atom": 95}, {"atoms": "Si2–F8", "group": "F", "length_ang": 1.643, "bond_order": 0.6, "charge": -0.6, "hydrogen_bonds_accepted": 0, "angle_from_the_leaving_atom": 122}]}], "net_reaction": {"about": "That bond's reaction with the neutral reagent, between separate molecules in the continuum with no explicit water, each at 1 mol/L but for water, which is pure. Against the NBS tables (Wagman et al., J. Phys. Chem. Ref. Data 11, Suppl. 2, 1982), ωB97M-V in SMD hydrates a lone HF 14 kJ/mol (43%) too weakly, and a water 4 kJ/mol (16%) too strongly, which by itself makes the side with HF too high.", "smiles": "F + F[Si](F)(F)CC[SiH3] >> CC[SiH3] + F[Si](F)(F)F", "free_energy_at_25_C_kJ_per_mol": {"ωB97M-V": -104.4, "PBE0-D3(BJ)": -98.1, "r²SCAN-D4": -112.9, "LC-ωPBE-D3(BJ)": -96.1, "CCSD(T)": -110.4, "ωB97M-V in C-PCM": -109.4}, "energy_without_thermal_terms_by_ωB97M-V_kJ_per_mol": -99.5}, "other_saddles_or_held_points": {"about": "These are the structures' own B3LYP-D4 energies, with no thermal terms, above the reactants' complex. None is on the paths above.", "list": [{"between": ["the reactants' complex", "intermediate 3"], "is_a_saddle": false, "energy_kJ_per_mol": -2.0, "changing_bonds_ang": ["Si–F 3.28"]}, {"between": ["the products' complex", "intermediate 3"], "is_a_saddle": true, "energy_kJ_per_mol": 102.3, "changing_bonds_ang": ["Si–C 2.16", "Si–O 1.90", "C–H 1.42", "O–H 1.22"]}]}, "starts_in_the_search": 7890, "series": ["SiF₃ bound to a bridging C, in which what changes is the group that leaves", "SiF₃–CH₂CH₂SiH₃ with each etchant"], "structures_ang": {"the separate cluster": ["F 0.059 -1.820 2.422", "Si 0.938 -0.571 1.947", "F 1.244 0.261 3.278", "F 2.342 -1.196 1.503", "C 0.139 0.411 0.633", "C -0.160 -0.407 -0.647", "Si -0.964 0.615 -2.005", "H -0.785 0.840 1.060", "H 0.802 1.268 0.416", "H -0.828 -1.255 -0.419", "H 0.766 -0.844 -1.056", "H -1.222 -0.224 -3.205", "H -0.077 1.743 -2.395", "H -2.255 1.181 -1.533"], "the reactants' complex": ["F -2.770 1.099 1.810", "Si -1.931 0.313 0.689", "F -2.921 0.249 -0.565", "F -1.830 -1.173 1.268", "C -0.332 1.127 0.362", "C 0.617 1.149 1.584", "Si 2.314 1.826 1.152", "F -0.475 -1.520 -1.502", "O 1.343 -0.164 -2.771", "O -2.785 -2.547 -2.031", "O 1.077 -2.543 0.307", "H 0.120 0.596 -0.488", "H -0.551 2.151 0.013", "H 0.191 1.754 2.402", "H 0.756 0.134 1.994", "H 3.221 1.785 2.329", "H 2.211 3.234 0.682", "H 2.914 1.018 0.056", "H -1.894 -2.144 -1.828", "H 0.636 -0.678 -2.290", "H -3.422 -1.879 -1.738", "H 1.163 -1.870 0.997", "H 0.463 -2.137 -0.368", "H 1.884 0.221 -2.066"], "saddle 1": ["F 0.383 0.353 2.489", "Si 0.176 -0.166 0.931", "F -1.173 0.737 0.722", "F 0.646 -1.693 1.273", "C 1.572 0.632 -0.010", "C 1.163 1.805 -0.929", "Si 2.600 2.537 -1.887", "F -1.972 -1.517 2.083", "O -3.889 -0.498 0.746", "O -0.593 -1.099 -0.706", "O -1.612 -3.946 1.395", "H 2.073 -0.155 -0.600", "H 2.320 0.973 0.727", "H 0.401 1.480 -1.660", "H 0.694 2.614 -0.344", "H 3.644 3.054 -0.960", "H 3.233 1.505 -2.753", "H 2.156 3.661 -2.756", "H -3.129 -0.895 1.274", "H -3.485 0.265 0.309", "H -0.023 -1.752 -1.147", "H -0.963 -0.529 -1.401", "H -1.758 -2.987 1.668", "H -2.466 -4.379 1.535"], "intermediate 1": ["F 1.158 -1.114 -2.123", "Si 0.155 -1.051 -0.739", "F 1.302 0.047 -0.034", "F -0.509 -1.291 0.812", "C -1.096 0.249 -1.346", "C -0.992 1.674 -0.760", "Si -2.344 2.824 -1.353", "F -0.715 -2.397 -1.325", "O 1.686 0.415 2.587", "O 2.234 -2.271 2.493", "O 1.488 -2.494 -0.075", "H -2.103 -0.155 -1.135", "H -1.036 0.303 -2.449", "H -0.020 2.133 -1.011", "H -1.029 1.647 0.344", "H -2.226 4.189 -0.765", "H -3.690 2.296 -0.993", "H -2.309 2.971 -2.836", "H 0.857 0.635 3.038", "H 2.309 -2.457 -0.590", "H 2.029 -1.321 2.677", "H 1.639 -2.776 3.069", "H 1.758 -2.415 0.884", "H 1.452 0.362 1.631"], "saddle 2": ["F 1.980 0.310 2.081", "Si 1.119 -0.462 0.841", "F 1.115 -1.916 1.696", "F 1.031 0.981 -0.027", "C -0.198 -1.436 -0.611", "C -0.472 -0.677 -1.919", "Si -1.145 -1.769 -3.286", "F 2.483 -0.922 -0.017", "O -0.530 -0.105 1.580", "O 1.287 2.868 2.809", "O -1.187 2.557 1.641", "H -1.096 -2.019 -0.313", "H 0.552 -2.227 -0.757", "H 0.449 -0.197 -2.288", "H -1.190 0.145 -1.750", "H -2.430 -2.401 -2.875", "H -0.190 -2.866 -3.605", "H -1.396 -1.005 -4.541", "H -0.640 -0.712 0.526", "H -0.821 0.842 1.518", "H 1.870 3.501 2.364", "H 1.624 1.985 2.546", "H -1.878 2.730 2.299", "H -0.338 2.795 2.089"], "the products' complex": ["F 3.467 2.395 -0.283", "Si 1.946 1.783 -0.348", "F 0.857 2.434 0.691", "F 1.534 2.951 -1.495", "C -1.697 -1.343 -0.540", "C -1.609 -0.198 0.479", "Si -2.357 1.414 -0.119", "F 2.399 0.684 0.903", "O 1.738 -2.102 -0.726", "O 1.417 -1.604 1.984", "O 1.550 0.573 -1.389", "H -2.743 -1.572 -0.804", "H -1.168 -1.092 -1.474", "H -0.559 -0.003 0.751", "H -2.121 -0.478 1.418", "H -2.290 2.469 0.926", "H -3.792 1.218 -0.472", "H -1.666 1.914 -1.337", "H 1.564 -2.085 0.244", "H 0.949 -2.513 -1.111", "H 0.478 -1.516 2.210", "H 1.696 -0.701 1.724", "H 1.652 -0.360 -1.086", "H -1.246 -2.268 -0.144"], "saddle 3": ["F 3.078 0.512 -0.099", "Si 1.648 0.430 -0.833", "F 2.029 -0.286 -2.218", "F 1.306 1.943 -1.215", "C 0.439 -0.517 0.171", "C 0.336 -2.008 -0.225", "Si -0.872 -2.963 0.849", "F -2.195 2.124 -1.281", "O 1.145 2.235 1.681", "O -1.678 2.421 1.224", "O -0.884 0.413 -2.627", "H 0.758 -0.413 1.221", "H -0.537 -0.016 0.097", "H 1.320 -2.503 -0.155", "H 0.014 -2.113 -1.275", "H -0.461 -2.902 2.277", "H -0.932 -4.391 0.436", "H -2.236 -2.381 0.737", "H 1.585 3.079 1.494", "H -0.709 2.355 1.340", "H -1.845 2.296 0.243", "H 1.339 2.065 2.616", "H -1.232 -0.454 -2.375", "H -1.416 1.076 -2.083"], "intermediate 2": ["F 0.625 2.868 -2.227", "Si 0.702 1.502 -1.305", "F -0.264 2.338 -0.105", "F 1.794 0.817 -2.463", "C -0.589 0.164 -1.558", "C -0.313 -1.084 -0.682", "Si -1.562 -2.458 -0.928", "F 1.694 -1.917 2.500", "O 1.331 0.477 2.367", "O 1.908 1.391 -0.123", "O -1.301 1.199 2.111", "H -0.598 -0.125 -2.622", "H -1.591 0.563 -1.329", "H 0.691 -1.494 -0.888", "H -0.314 -0.817 0.388", "H -2.936 -1.985 -0.604", "H -1.569 -2.921 -2.344", "H -1.265 -3.633 -0.063", "H 1.531 -0.917 2.431", "H 0.366 0.687 2.426", "H 1.588 0.813 1.469", "H 2.716 0.972 -0.454", "H -1.035 1.667 1.289", "H -1.610 1.894 2.712"], "saddle 4": ["F 1.576 -0.231 2.525", "Si 1.912 0.477 1.039", "F 1.989 1.123 -0.501", "F 2.316 1.903 1.732", "C -0.154 0.407 0.762", "C -0.924 0.784 -0.513", "Si -2.540 1.681 -0.182", "F 0.602 -1.874 -0.077", "O 1.570 -1.083 -2.493", "O 3.204 -0.510 0.726", "O -1.894 -2.845 -0.385", "H -0.762 -0.159 1.486", "H 0.049 1.335 1.336", "H -0.304 1.418 -1.164", "H -1.158 -0.123 -1.095", "H -2.293 2.950 0.556", "H -3.227 2.004 -1.460", "H -3.450 0.842 0.643", "H 0.441 -0.714 0.397", "H 1.199 -1.482 -1.676", "H 1.844 -0.201 -2.192", "H 3.410 -1.140 1.432", "H -2.425 -2.068 -0.613", "H -0.980 -2.493 -0.281"], "intermediate 3": ["F 2.801 -1.522 -0.027", "Si 2.320 -0.026 0.463", "F 1.803 0.235 -1.211", "F 3.017 -0.332 1.989", "C 0.595 0.250 1.129", "C -0.184 -1.081 1.287", "Si -1.943 -0.830 1.886", "F 3.366 1.221 0.243", "O -1.993 1.201 -1.917", "O -0.349 -0.954 -2.421", "O 0.461 2.613 -1.900", "H 0.043 0.930 0.461", "H 0.668 0.753 2.107", "H -0.231 -1.626 0.329", "H 0.330 -1.755 1.994", "H -2.697 0.028 0.930", "H -2.669 -2.123 2.017", "H -1.959 -0.152 3.211", "H -0.444 2.230 -1.895", "H -1.492 0.363 -2.072", "H -0.577 -1.770 -1.950", "H 0.456 -0.621 -1.971", "H -2.345 1.114 -1.018", "H 1.024 1.853 -1.663"]}, "run_times": ["search by a learned potential (OrbMol-v2) plus a model of solvation (24 atoms): 591 s on 32 vCPUs (Intel Xeon).", "convergence of saddles, with the descents to their ends, by B3LYP-D4 in C-PCM water, in PySCF, 6 runs (24 atoms): 392 to 912 s each on 8 vCPUs (AMD EPYC, Intel Xeon).", "relaxation of the lowest candidates by B3LYP-D4 in C-PCM water, in PySCF, 5 runs (24 atoms): 305 to 375 s each on 8 vCPUs (AMD EPYC, Intel Xeon).", "vibrations by B3LYP-D4 in C-PCM water, in PySCF, 10 runs (14 to 24 atoms): 145 to 1,165 s each on 16 vCPUs (AMD EPYC).", "def2-TZVPD single points in PySCF, in four functionals in SMD water, and in ωB97M-V also in C-PCM and a vacuum, 15 runs (2 to 24 atoms): 11 to 1,025 s each on 4 vCPUs (AMD EPYC, Intel Xeon).", "search by a learned potential (OrbMol-v2) plus a model of solvation, 3 runs (10 to 14 atoms): 21 to 170 s each on 16 vCPUs (AMD EPYC, Intel Xeon).", "relaxation of the lowest candidates by B3LYP-D4 in C-PCM water, in PySCF, 5 runs (2 to 14 atoms): 12 to 149 s each on 4 vCPUs (AMD EPYC, Intel Xeon).", "vibrations by B3LYP-D4 in C-PCM water, in PySCF, 4 runs (2 to 11 atoms): 7 to 139 s each on 4 vCPUs (AMD EPYC, Intel Xeon).", "search by a learned potential (OrbMol-v2) plus a model of solvation, 2 runs (2 to 5 atoms): 11 to 22 s each on 4 vCPUs (AMD EPYC, Intel Xeon)."]}